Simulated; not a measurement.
{"formula": "LaNiO3", "space_group": "I4/mcm", "property": "magnetic ordering temperature, exchange couplings and magnons", "method": {"name": "r²SCAN linear response, with a classical Monte Carlo", "program": "The DFT code and UppASD 6.0.2"}, "notes": ["These values belong to the calculated collinear order, which may well not be the real one, and another order would have others.", "The spins are turned slightly, with all the electrons free to relax, and the energy is mapped on E = −Σ J e·e over pairs of unit vectors, so a positive J favours parallel spins.", "The response leaves out the U with which the crystal was relaxed.", "The model leaves out anisotropy, which can hold a collinear order against a small gain.", "The Curie–Weiss temperature is much rougher than an ordering temperature, and can have the wrong sign where couplings compete.", "A coupling's neighbours are the number of such pairs that an atom of its first site has, on average.", "The remaining notes are on the crystal's structure and ground state.", "r²SCAN+U can choose the wrong magnetic order, or give one to a crystal that really has none."], "caution": "Some of these results are doubtful; see the notes after them.", "values": {"curie_temperature_K": null, "mean_field_temperature_K": 781, "curie_weiss_temperature_K": 775, "model_keeps_the_order": false, "magnon_bandwidth_meV": null, "mean_spins_with_what_they_induce_μB": {"Ni": 1.0}, "chief_couplings": [{"pair": "Ni–Ni", "distance_Å": 3.82, "neighbours": 4, "J_meV": 39.5}, {"pair": "Ni–Ni", "distance_Å": 3.89, "neighbours": 2, "J_meV": 61.4}, {"pair": "Ni–Ni", "distance_Å": 5.4, "neighbours": 4, "J_meV": -2.3}, {"pair": "Ni–Ni", "distance_Å": 5.45, "neighbours": 8, "J_meV": -5.4}, {"pair": "Ni–Ni", "distance_Å": 7.64, "neighbours": 4, "J_meV": -2.6}, {"pair": "Ni–Ni", "distance_Å": 7.77, "neighbours": 2, "J_meV": -9.5}, {"pair": "Ni–Ni", "distance_Å": 11.66, "neighbours": 2, "J_meV": -4.3}]}, "measured": ["Measured on LaNiO3 (R-3c): Curie-Weiss temperature -5 K (fit with temperature-independent susceptibility).", "Measured on LaNiO3 (perovskite, R-3c): Curie-Weiss temperature -1780 K (metallic, weakly temperature-dependent susceptibility)."], "structure": {"cell": {"a": 5.402, "c": 7.774}, "sites": [["La", "4b", 0, 0.5, 0.25], ["Ni", "4c", 0, 0, 0], ["O", "4a", 0, 0, 0.25], ["O", "8h", 0.2069, 0.7069, 0]], "relaxed_in": "r²SCAN+U (U = 2.4 eV on Ni)", "starting_structure": "a calculated one from the Open Quantum Materials Database"}, "ground_state": {"method": "r²SCAN+U", "program": "dft", "energy_above_hull_meV_per_atom": 0, "magnetic_order": "ferromagnetic"}, "notes_on_the_results": {"notes": ["An oxide or a halide without a gap is often a false metal, whose couplings can be far from the real crystal's.", "In this calculation it is a metal.", "All of one atom's couplings add up to: Ni +200 meV. The model fades them out between 12 and 24 Å, and each sum is of the faded ones, though the chief couplings are given whole.", "Cooled in UppASD, the model ends in a spiral with a period of about 47 Å, 0.74 meV per spin below this order. That gain is 0.7% of the cooled state's energy. In that state the Ni–Ni pairs at 3.89 Å that are parallel in this order have a mean cosine of +0.87, and the Ni–Ni pairs at 7.77 Å that are parallel in this order have a mean cosine of +0.50.", "In a classical Monte Carlo (UppASD) the cooled state orders at 385 K, against 781 K in mean field. Since that state isn't the collinear order that was calculated, only the mean-field figure, which is nearly the same for both, is given as a value. Moments this small change their size as they turn, which the model leaves out, so the temperatures may be wrong by a factor of two or more.", "The response is on a k-mesh of 729 points, with a smearing of 0.1 eV.", "A metal's distant couplings converge slowly. In our test on 142 metals of up to 16 atoms, by the force theorem, a k-mesh 1.5 times as fine, with the couplings faded out by 36 Å, changed the mean-field temperature by a median 1%. It changed those stiffnesses and magnon speeds that we would give as values by a median 3%, and one in ten by over 14%, and it reversed the order's stability against small turns in 9 of the metals.", "The remaining notes are on the crystal's structure and ground state.", "The crystal's relaxation began in space group Fmmm with 10 atoms in the primitive cell, and ended within 0.03 Å of the higher symmetry of space group I4/mcm.", "The crystal comes out as a metal with its U, which suits insulators: a U favours moments, and an order of charges or orbitals that would open a gap can be missed."]}, "run_times": {"this_property": ["r²SCAN single point (10 atoms, 5×5×5 k-mesh, spin-polarised, light settings): 1.7 min on 4 vCPUs (Intel Xeon).", "r²SCAN single point with exchange couplings (10 atoms, 9×9×9 k-mesh, spin-polarised): 5.5 min on 8 vCPUs (Intel Xeon).", "UppASD, classical Heisenberg Monte Carlo temperature scan with the model's ground state (2 spins and 1,020 couplings per cell, supercells of some thousands of spins): 6.5 min on 2 vCPUs (AMD EPYC).", "Together these used 64 vCPU-minutes."]}}